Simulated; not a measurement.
{"formula": "BaCr10S16", "space_group": "P-1", "property": "band gap and magnetic moments under pressure", "method": {"name": "r²SCAN, from cells of slightly less and more volume with the shape and atoms relaxed, at 0 K", "program": "dft", "known_error": "In our tests of r²SCAN on nine mostly stiff crystals without moments, the gap's dE/d ln V was on average 1.0 eV from the measured one and its dE/dP 7 meV per GPa, though a soft crystal's error per GPa can be many times that, and those tests say nothing of a magnet's slopes."}, "notes": ["The remaining notes are on the crystal's structure and ground state.", "r²SCAN can choose the wrong magnetic order, or give one to a crystal that really has none."], "caution": "The crystal's structure or ground state is in some doubt; see the notes after the results.", "values": {"gap_slope_with_pressure_meV_per_GPa": -33.1, "gap_slope_with_log_volume_eV": 1.98, "least_direct_gap_slope_with_log_volume_eV": null, "log_moment_slope_with_log_volume": 0.32, "hydrostatic_bulk_modulus_GPa": 59.8}, "structure": {"cell": {"a": 6.909, "b": 9.1, "c": 9.274, "alpha": 71.96, "beta": 68.11, "gamma": 79.05}, "sites": [["Ba", "1a", 0, 0, 0], ["Cr", "1b", 0, 0, 0.5], ["Cr", "1f", 0.5, 0, 0.5], ["Cr", "2i", 0.1604, 0.3161, 0.5208], ["Cr", "2i", 0.1836, 0.5863, 0.8383], ["Cr", "2i", 0.3161, 0.4087, 0.1622], ["Cr", "2i", 0.3405, 0.6829, 0.4775], ["S", "2i", 0.0406, 0.5226, 0.6581], ["S", "2i", 0.1297, 0.8296, 0.325], ["S", "2i", 0.1585, 0.335, 0.0121], ["S", "2i", 0.2104, 0.8479, 0.6554], ["S", "2i", 0.2892, 0.1521, 0.3458], ["S", "2i", 0.338, 0.662, 0.9891], ["S", "2i", 0.3692, 0.1705, 0.675], ["S", "2i", 0.46, 0.4778, 0.3417]], "relaxed_in": "r²SCAN", "starting_structure": "a calculated one from the Materials Project"}, "ground_state": {"method": "r²SCAN", "program": "dft", "energy_above_hull_meV_per_atom": 0, "band_gap_eV": 1.32, "magnetic_order": "ferrimagnetic"}, "notes_on_the_results": {"notes": ["With 2% less and more volume (steps of 0.02 in ln V), and the shape and atoms relaxed, in the same magnetic order, the pressure changes by +1.24 and −1.15 GPa, which is a bulk modulus of 59.8 GPa. Each 1% of volume changes a by 0.24%, b by 0.33% and c by 0.44%, and the angles too.", "The r²SCAN gap changes by −41 meV when squeezed and by +38 meV when stretched, so dE/d ln V is 1.98 eV and dE/dP is −33.1 meV per GPa.", "The least direct gap is given no slope, since the cell folds the bands of a smaller one.", "The integral of the spin density's size, which is 1.19 μB per atom, changes by −0.65% when squeezed and by +0.63% when stretched, so d ln m/d ln V is 0.32.", "The remaining notes are on the crystal's structure and ground state.", "Its opposed Cr moments are equal, as in an antiferromagnet, and it counts as ferrimagnetic only because no symmetry relates their sites.", "In its magnetic order, a distortion shifts atoms by up to 0.06 Å, which is averaged out in the structure that is given.", "Without a U, the gap in r²SCAN of a compound with moments on an open d shell can be several times too narrow."]}, "run_times": {"this_property": ["r²SCAN relaxation in a fixed cell, 9 runs (27 atoms, 80 k-points, spin-polarised): from 1.8 min (2 steps) to 3.5 min (5 steps) on 16 vCPUs (AMD EPYC), summing to 26 min.", "r²SCAN single point with band energies, 3 runs (27 atoms, 80 k-points, spin-polarised): from 83 s (bands at 52 k-points) to 1.9 min (bands at 83 k-points) on 16 vCPUs (AMD EPYC), summing to 4.7 min.", "Together these used 8.2 vCPU-hours."]}}